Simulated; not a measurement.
{"formula": "TiPtZn", "space_group": "P6_3/mmc", "property": "a calculation that gave no result", "of": {"calculation": "magnetocrystalline anisotropy", "settings": {"functional": "r2SCAN", "self-consistent": false}}, "method": {"name": "magnetocrystalline anisotropy, for the crystal as relaxed in r²SCAN", "program": "dft"}, "caution": "The crystal's structure or ground state is in some doubt; see the notes after the results.", "structure": {"cell": {"a": 4.394, "c": 5.316}, "sites": [["Ti", "2a", 0, 0, 0], ["Pt", "2c", "1/3", "2/3", 0.25], ["Zn", "2d", "1/3", "2/3", 0.75]], "relaxed_in": "r²SCAN", "starting_structure": "a calculated one, made by putting other elements into a structure from the Materials Project or the Crystallography Open Database and relaxing it with the learned potential PET-OMat"}, "ground_state": {"method": "r²SCAN", "program": "dft", "energy_above_hull_meV_per_atom": 36, "magnetic_order": "antiferromagnetic"}, "notes_on_the_results": {"notes": ["The anisotropy is not settled, since the spins' response to spin–orbit coupling could not be solved.", "The remaining notes are on the crystal's structure and ground state.", "The crystal lies 36 meV per atom above another structure of this formula, one built by analogy with a form of TiNiZn, in space group Cmcm.", "Only some starts reach its moments, and DFT often gives such a metal moments that the real one lacks, so this one's may not be real.", "In its magnetic order, a distortion shifts atoms by up to 0.02 Å, which is averaged out in the structure that is given."]}, "run_times": {"this_calculation": ["r²SCAN single point with force-theorem magnetic anisotropy, stopped by an error (12 atoms, 324 k-points, spin-polarised): 99 s on 16 vCPUs (AMD EPYC)."]}}